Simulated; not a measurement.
{"formula": "SrMg2Pt", "space_group": "Cmcm", "property": "phonon-limited electrical resistivity", "method": {"name": "Harmonic phonons and their coupling to the electrons by linear response in PBEsol, with spin–orbit coupling, and then the Boltzmann equation, whose result our own script scales to the converged plasma energy", "program": "dft", "known_error": "In our tests on 16 heavy metals it gave 0.6 to 1.3 times the measured resistivities, and typically 0.85 times."}, "notes": ["The mesh of phonons stands for a supercell 11 Å wide. The electrons' smearing of 0.4 eV, with which the phonons were calculated, can hide a weak charge-density wave. For the sums over the Fermi surface, the phonons and their coupling were interpolated onto a much denser mesh.", "The resistivity that is given without an axis is the inverse of the conductivity's mean over directions, the mean free path is a mean too, and the plasma energy a root mean square.", "In our tests on 19 superconductors, which were without spin–orbit coupling, λ in PBEsol missed the value inferred from experiment by a factor of 1.4 on average.", "It's in PBEsol since we don't run r²SCAN's linear response with spin–orbit coupling."], "caution": "Some of these results are doubtful; see the notes after them.", "structure": {"cell": {"a": 4.338, "b": 11.295, "c": 8.131}, "sites": [["Sr", "4c", 0, 0.0515, 0.25], ["Mg", "8f", 0, 0.3297, 0.0617], ["Pt", "4c", 0, 0.7691, 0.25]], "relaxed_in": "r²SCAN", "starting_structure": "a calculated one from the Materials Cloud three-dimensional crystals database, as copied in the data set Massive Atomic Diversity"}, "values": {"resistivity_300K_microohm_cm": 22, "resistivity_by_axis_300K_microohm_cm": {"a": 24, "b": 32, "c": 15}, "resistivity_rise_300K_percent_per_K": 0.36, "resistivity_77K_microohm_cm": 3.9, "resistivity_of_8nm_wire_along_best_of_three_axes_300K_microohm_cm": 25, "current_weighted_mean_free_path_300K_nm": 10, "drude_lifetime_300K_fs": 16, "electronic_thermal_conductivity_by_wiedemann_franz_300K_W_per_m_K": 34, "plasma_energy_eV": 3.7, "plasma_energy_by_axis_eV": {"a": 3.5, "b": 3.0, "c": 4.5}, "root_mean_square_fermi_speed_1e6_m_per_s": 0.5, "states_of_both_spins_at_fermi_level_per_eV_per_atom": 0.52, "electron_phonon_coupling_lambda": 0.25, "transport_electron_phonon_coupling": 0.25, "phonon_energy_below_which_half_of_the_transport_coupling_lies_meV": 11, "phonon_energy_below_which_half_of_the_resistivity_at_77K_lies_meV": 9.3}, "ground_state": {"method": "r²SCAN", "program": "dft", "energy_above_hull_meV_per_atom": 0, "magnetic_order": "none"}, "notes_on_the_results": {"notes": ["The values aren't for the structure given, but for the one to which it relaxes again in PBEsol without spin–orbit coupling, where its volume is 3.0% smaller.", "In μΩ cm, the resistivity is 1207 times the transport coupling, λ_tr, over the square of the plasma energy in eV, times 0.96 for how fully 300 K excites the phonons, and times 1.04 for the rest: the current favours the states that scatter least, and the bands change within kT of the Fermi level. The rise with temperature and the value at 77 K are by Ziman's formula, which at 77 K lay 10 to 80% above the full Boltzmann equation in our tests.", "The wire is a square one along c, the best of three directions at right angles, whose walls scatter every electron diffusely. Wires in other directions may differ: in our two tests on cubic metals, they gave up to 7% more in NiAl, and about twice as much in ReO₃.", "The mean free path isn't scaled to the converged plasma energy, and its convergence with the mesh for the Fermi surface wasn't checked. With an eighth of the points on the mesh for the Fermi surface, the resistivity comes out within 1%, and changes by up to 2% along single directions, and the wire's differs by under 1%. The full mesh's density of states is within 3% of the converged one. The phonons' own mesh wasn't refined. At q = (0, 0, 0.5), q = (0, 1, 0), q = (0.5, 0.5, 0) and q = (0.5, 0.5, 0.5) in the reciprocal axes of the cell that is given, where a distortion would double the primitive cell, the phonons are merely interpolated, so an instability there could be missed."]}, "run_times": {"this_property": ["PBEsol single point, 2 runs (8 atoms): 8 s (48 k-points) and 20 s (480 k-points) on 4 vCPUs (Intel Xeon).", "PBEsol relaxation (8 atoms, 240 k-points, 5 steps): 29 s on 4 vCPUs (Intel Xeon).", "PBEsol+SOC DFPT electron–phonon coupling with its ground state, Boltzmann resistivity and Eliashberg equations (8 atoms, 162 k-points, 6-point q-mesh, 3,072-point fine k- and q-mesh): 1.9 h on 60 vCPUs (Intel Xeon).", "Together these used 113 vCPU-hours."]}}